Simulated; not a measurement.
{"formula": "Na2PbPuSe4", "space_group": "P2/m", "property": "band gap", "method": {"name": "HSE06, without phonons or spin–orbit coupling", "program": "dft", "known_error": "We have no test on such magnets, and in our tests on four magnetic dioxides of actinides HSE06 missed the measured gap by 0.3 eV on average."}, "notes": ["Whether the gap is direct is judged in the zone of the magnetic cell, which is twice as large as the crystal's primitive cell and folds its bands.", "Spin–orbit coupling, which is left out, splits a partly filled f shell, and may change this gap markedly.", "The remaining notes are on the crystal's structure and ground state.", "A partly filled 5f shell has several states in r²SCAN, and a calculation can end in one that is up to 0.1 eV per atom above the lowest, with another gap and another ranking of the magnetic orders.", "r²SCAN puts the filled 5f levels of plutonium too high and the empty ones too low, so the real gap may be much wider than r²SCAN's.", "r²SCAN+rVV10 can choose the wrong magnetic order, or give one to a crystal that really has none."], "caution": "The crystal's structure or ground state is in some doubt; see the notes after the results.", "structure": {"cell": {"a": 7.208, "b": 4.233, "c": 7.402, "beta": 109.41}, "sites": [["Na", "1a", 0, 0, 0], ["Na", "1f", 0, 0.5, 0.5], ["Pb", "1e", 0.5, 0.5, 0], ["Pu", "1g", 0.5, 0, 0.5], ["Se", "2m", 0.2613, 0, 0.7309], ["Se", "2n", 0.2664, 0.5, 0.2709]], "relaxed_in": "r²SCAN+rVV10", "starting_structure": "a calculated one from the Alexandria database"}, "values": {"band_gap_eV": 0.65, "gap_type": "indirect", "least_direct_gap_eV": 0.79, "band_gap_with_spin_orbit_eV": null}, "ground_state": {"method": "r²SCAN+rVV10", "program": "dft", "energy_above_hull_meV_per_atom": 14, "band_gap_eV": 0.35, "band_gap_with_spin_orbit_eV": 0.32, "magnetic_order": "antiferromagnetic"}, "notes_on_the_results": {"notes": ["HSE06 with spin–orbit coupling isn't set up here for magnets. The change that the coupling makes in r²SCAN+rVV10 would leave a gap of 0.62 eV, but what it does to this partly filled shell there needn't hold in HSE06.", "The remaining notes are on the crystal's structure and ground state.", "The ground state's moments on plutonium are the spins alone, without the orbital moments that spin–orbit coupling brings. The real moments on plutonium, and their order, may be quite different, or they may vanish."]}, "run_times": {"this_property": ["HSE06 single point with band energies, 2 runs (16 atoms, 24 k-points, bands at 8 k-points, spin-polarised): 12 to 18 min each on 16 vCPUs.", "PBEsol+U single point, 2 runs (16 atoms, 6 k-points, spin-polarised): 9 to 56 s each on 4 vCPUs.", "PBEsol+U search for the lowest filling of the orbitals (16 atoms, 6 k-points, spin-polarised, light settings): 3.2 min on 4 vCPUs (Intel Xeon).", "Together these used 8.3 vCPU-hours."]}}